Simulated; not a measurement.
{"step": "Al(dmap)* → Al* + dmap*", "abbreviations": {"dmap": "1-dimethylamino-2-propoxide, C5H12NO"}, "face": "θ-CuAl₂(001)", "about": "Part of a network of reactions for the thermal atomic layer deposition of CuAl2 on itself. The slab was cut from the crystal at rev-vdW-DF2's lattice (a = 6.044, c = 4.870 Å), and is 7.1 Å thick, with its lowest 55% of atoms held and Al outermost. In rev-vdW-DF2 it had the lowest surface energy of 29 endings of 9 low-index faces that aren't polar, each in its smallest cell, at chemical potentials midway between those of the film's equilibria with its two neighbouring solids. In rev-vdW-DF2's tests of this slab with Cl, CO and an adatom, a finer k-mesh than the energies' moved an energy of adsorption by up to 0.07 eV (5.8%), a wider cell (where the site was the same) by 0.02 eV (1.8%), and more held layers by 0.10 eV (8.0%), where the percentages are of those energies' mean size. The film is taken to be this form of the crystal, though it may grow in another, or be amorphous.", "method": "Plane-wave PAW DFT in our DFT code. rev-vdW-DF2 made the structures and vibrations, from starts that learned potentials proposed, and r²SCAN+rVV10, optB88-vdW and RPBE are single points on those structures. optB88-vdW is close kin to rev-vdW-DF2, so their agreement shows little, and RPBE has no dispersion, so it binds large fragments too weakly. A star marks what is adsorbed. Each fragment is alone in its cell on a clean face, where a film that grows is crowded and rough. Energies are electronic, with no zero-point energy unless they say so. The slab is Al64Cu24, with its lowest 48 atoms held, in a cell of 1.46 nm² by 25 Å, with a dipole correction. Its k-mesh is 3×3 for structures and 3×3 for energies, which are extrapolated from a Gaussian smearing of 0.2 eV. Each energy had a search for lower electronic states. rev-vdW-DF2's also tested for a magnet, and the other methods have spin only where it found one. Wavenumbers are with the slab held still, so by the reduced mass the stretch of a bond to one of its atoms is too low, by up to about half where that atom is much the lighter. Reactants and products are each at their lowest found, and apart, from runs that aren't among those timed here. Atoms count as bonded within 1.22 times the sum of their covalent radii plus 0.1 Å, and hollows of different stacking aren't told apart.", "search": "The learned potential PET-MAD began 32 scans, and refined the lowest, which it also tried at 24 other places. Another learned potential climbed from 32 copies of the lowest tops. DFT tried 1 of the lowest paths, and a lower one may exist. Moves between sites and conformers are taken to be faster than the step. One calculator jumped between all these structures, which is the likely cause of any warning on its trajectory's energy.", "known_errors": ["Against 15 barriers of small molecules on Ru, Rh, Ir and NiAl, derived from measurements (three are those of functionals that match molecular beams, one of them RPBE), the mean absolute error was 0.41 eV (46% of the mean size) in rev-vdW-DF2, 0.50 (55%) in r²SCAN+rVV10, 0.35 (39%) in optB88-vdW and 0.16 (18%) in RPBE. On average rev-vdW-DF2 put the 7 from the gas 0.56 eV (77%) too low, the 5 splittings on the surface 0.29 eV (31%) too low and the 3 recombinations 0.28 eV (22%) too high. In rev-vdW-DF2, 29 differences between them of over 0.2 eV (0.87 on average) were 58% off, and 86% had the right sign. So rev-vdW-DF2 missed our pass mark (0.2 eV and 25%, with differences under 50% off and 85% right in sign). RPBE met it. Trends between faces are barely tested. No measured case had a halogen, a precursor or a large ligand, or was on Mo or a silicide.", "In all 26 whole reactions that were checked against tabulated enthalpies (of metal halides, carbonyls and RuO₄), all four methods put the way from the gaseous precursor to the film too far uphill, by a mean 1.6 to 1.9 eV a molecule (47% to 57% of the mean size). Their spread doesn't show this error, and how it's shared among the steps is unknown.", "A random 162 steps were searched again on PET-MAD alone, about three times as hard and from another seed. In rev-vdW-DF2 its top was over 0.1 eV lower (about 14% of a typical barrier) in 24, and that much higher in 11. Only 10 of the lower ones were converged saddles that lead to the products, and those were at most 0.5 eV lower.", "As a test of the program alone, VASP made r²SCAN+rVV10 single points on the same structures for 1099 steps of smaller fragments without spin. Its barriers differed from our DFT code's by a mean 0.004 eV (0.6% of their mean size), and by at most 0.03."], "outcome": "The top is a saddle that was converged on DFT's forces, with a negative curvature along its mode. DFT relaxations from its two sides gave the structures before and after it. Those could stop at 0.05 eV/Å, so either may be a shelf and no true minimum. It's the highest point of a path of several stages, not all of which DFT followed. The reactants are still whole on both sides of this saddle, so it only changes how they're bound. A further search went on from there towards the products, and its top lies 0.12 eV lower in rev-vdW-DF2.", "top_above_the_reactants_eV": {"rev-vdW-DF2": 1.05, "r²SCAN+rVV10": 1.08, "optB88-vdW": 1.06, "RPBE": 1.12, "range": "0.07 eV, 6% of their mean size (0.03 eV without RPBE)"}, "reaction_energy_eV": {"rev-vdW-DF2": -0.23, "r²SCAN+rVV10": -0.33, "optB88-vdW": -0.24, "RPBE": -0.02, "range": "0.31 eV, 151% of their mean size (0.10 eV without RPBE)", "signs": "too near zero to tell"}, "rates": {"about": "By transition-state theory, at kT/h over the highest in free energy of the top and the two sides, with no tunnelling, diffusion or count of equivalent paths. Where two fragments meet, a constant is per site, and is to be multiplied by both coverages. The adsorbate's atoms vibrate harmonically on a rigid slab, with imaginary modes and those under 50 cm⁻¹ raised to that, which understates the entropy of what is loosely bound.", "°C": [200, 300, 400], "forward": {"rev-vdW-DF2_zero_point_change_to_the_top_eV": -0.02, "rev-vdW-DF2_prefactor_over_the_top_at_300_°C_per_s": "3.1e+12", "log10_rate_constant_per_s": {"rev-vdW-DF2": [1.6, 3.5, 4.8], "r²SCAN+rVV10": [1.2, 3.2, 4.6], "optB88-vdW": [1.4, 3.3, 4.7], "RPBE": [0.8, 2.9, 4.3], "range": [0.8, 0.6, 0.5], "range_without_RPBE": [0.4, 0.3, 0.2]}}, "backward": {"rev-vdW-DF2_zero_point_change_to_the_top_eV": -0.01, "rev-vdW-DF2_prefactor_over_the_top_at_300_°C_per_s": "6.6e+12", "log10_rate_constant_per_s": {"rev-vdW-DF2": [-0.7, 1.7, 3.4], "r²SCAN+rVV10": [-2.1, 0.5, 2.4], "optB88-vdW": [-0.9, 1.5, 3.2], "RPBE": [0.8, 2.9, 4.4], "range": [2.9, 2.4, 2.0], "range_without_RPBE": [1.4, 1.2, 1.0]}}}, "in_rev-vdW-DF2": {"apart": {"Al(dmap)*": "Al to 4 Al and 1 Cu; O to 1 Al", "Al*": "Al to 4 Al and 1 Cu", "dmap*": "O to 2 Al; N to 1 Al"}, "along_the_path": {"before": {"eV_against_the_top_on_the_structures_mesh": -0.98, "parting_Al1–N12_Å": 2.1, "bonded": "Al to 4 Al and 1 Cu; O to 1 Al"}, "top": {"eV_against_the_top_on_the_structures_mesh": 0.0, "parting_Al1–N12_Å": 2.15, "bonded": "Al to 4 Al and 1 Cu; O to 1 Al"}, "after": {"eV_against_the_top_on_the_structures_mesh": -0.38, "parting_Al1–N12_Å": 2.2, "bonded": "Al to 4 Al and 1 Cu; O to 2 Al"}}, "at_the_top": {"bonds_to_the_slab_Å": {"Al1–Cu(s)": [2.54], "Al1–Al(s)": [2.63, 2.67, 2.69, 2.86], "O8–Al(s)": [1.84]}, "own_bonds_Å": {"C2–C6": 1.52, "C6–O8": 1.44, "C6–C9": 1.53, "Al1–N12": 2.15, "C9–N12": 1.49, "N12–C13": 1.49, "N12–C17": 1.49}, "bader_charge_e": -0.44, "bader_charges_e": {"Al1": 0.58, "C2": 0.0, "C6": 0.48, "O8": -1.44, "C9": 0.29, "N12": -1.11, "C13": 0.28, "C17": 0.28}, "work_function_eV": {"clean": 4.06, "with_it": 2.79}, "d_band_centre_of_the_bonded_atoms_when_clean_eV": -3.8, "largest_move_of_a_slab_atom_Å": 0.38, "wavenumbers_cm-1": "176i 51 65 71 122 143 151 176 189 221 241 257 288 303 316 338 417 431 458 468 630 781 833 901 915 965 992 1036 1061 1073 1114 1158 1166 1220 1271 1299 1325 1350 1371 1387 1408 1422 1424 1431 1437 1443 1452 1457 2877 2914 2918 2923 2930 2987 2994 3004 3004 3015 3031 3080", "structure_Å": "Al1 0.00 0.00 1.50; C2 2.22 -2.75 3.15; H3 2.63 -1.76 2.90; H4 2.81 -3.49 2.58; H5 2.38 -2.95 4.22; C6 0.75 -2.88 2.78; H7 0.47 -3.95 2.86; O8 0.48 -2.45 1.44; C9 -0.26 -2.14 3.67; H10 -0.13 -2.42 4.73; H11 -1.26 -2.48 3.36; N12 -0.27 -0.66 3.54; C13 -1.59 -0.13 3.96; H14 -1.60 0.96 3.84; H15 -2.38 -0.56 3.31; H16 -1.79 -0.39 5.01; C17 0.77 -0.01 4.38; H18 1.77 -0.35 4.08; H19 0.72 1.07 4.24; H20 0.60 -0.26 5.44; Cu(s) 0.21 -0.06 -1.03; Al(s) -2.06 -0.85 0.00; Al(s) -0.83 2.14 0.22; Al(s) 1.49 -1.92 -0.01; Al(s) 2.18 0.98 0.32"}}, "run_times": ["a search for a fragment's poses with the learned potential PET-MAD (108 atoms): 907 s on 16 vCPUs (AMD EPYC).", "a search for a step's saddles with the learned potential PET-MAD, 2 runs (108 atoms): 1,027 to 2,778 s each on 16 vCPUs (AMD EPYC).", "rev-vdW-DF2 search for a saddle and its ends in our DFT code, with the learned potential PET-MAD choosing the steps, 3 runs (108 atoms): 922 to 2,277 s each on 16 vCPUs (AMD EPYC, Intel Xeon).", "rev-vdW-DF2 relaxation of a slab in our DFT code (88 atoms): 45 s on 16 vCPUs (AMD EPYC).", "rev-vdW-DF2 single point on a slab in our DFT code, with a search for lower electronic states, 3 runs (88 to 108 atoms): 29 to 271 s each on 16 vCPUs (AMD EPYC).", "r²SCAN+rVV10 single point on a slab in our DFT code, with a search for lower electronic states, 2 runs (88 to 108 atoms): 112 to 267 s each on 16 vCPUs (AMD EPYC, Intel Xeon).", "optB88-vdW single point on a slab in our DFT code, with a search for lower electronic states, 2 runs (88 to 108 atoms): 32 to 128 s each on 16 vCPUs (AMD EPYC, Intel Xeon).", "RPBE single point on a slab in our DFT code, with a search for lower electronic states, 2 runs (88 to 108 atoms): 34 to 149 s each on 16 vCPUs (AMD EPYC, Intel Xeon).", "searches for saddles and their ends with a learned potential, and not DFT (108 atoms): 15 s on one shared H100.", "rev-vdW-DF2 force constants of an adsorbate by finite differences in our DFT code, 4 runs (108 atoms): 740 to 940 s each on 16 vCPUs (AMD EPYC)."]}